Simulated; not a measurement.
{"formula": "In5Sn2Bi5", "space_group": "C2/m", "property": "pair of antisites", "of": {"defect": "two of Bi, In and Sn on each other's sites", "charge": 0}, "method": {"name": "r²SCAN+rVV10 supercell, relaxed in a fixed cell", "program": "dft", "known_error": "It wasn't checked against measurement; in our tests larger cells changed it by up to 0.52 eV, and may change it by more where the two atoms aren't neighbours or leave their sites."}, "notes": ["An element's sites are numbered in the order in which the structure lists them.", "The values leave out spin–orbit coupling."], "caution": "The crystal's structure or ground state is in some doubt; see the notes after the results.", "values": {"energy_to_exchange_two_nearby_atoms_eV": null}, "structure": {"cell": {"a": 11.89, "b": 5.439, "c": 11.631, "beta": 113.09}, "sites": [["In", "2a", 0, 0, 0], ["In", "4i", 0.221, 0, 0.5503], ["In", "4i", 0.2405, 0, 0.2593], ["Sn", "4i", 0.464, 0, 0.7963], ["Bi", "2d", 0, 0.5, 0.5], ["Bi", "4i", 0.028, 0, 0.6965], ["Bi", "4i", 0.2972, 0, 0.9499]], "relaxed_in": "r²SCAN+rVV10", "starting_structure": "a calculated one from the Alexandria database"}, "ground_state": {"method": "r²SCAN+rVV10", "program": "dft", "energy_above_hull_meV_per_atom": 120, "magnetic_order": "none"}, "notes_on_the_results": {"notes": ["Its energy isn't settled. Of the 23 atoms over 5.4 Å away, it moves 7 by more than the 0.5 Å that is allowed. The largest such move is Bi's 1.50 Å, so the supercell may be too small for it, or the crystal unstable. The crystal itself has a lower form, into which the defect lets it relax. With both atoms back on their own sites, the supercell of 48 atoms relaxes to 24 meV per atom under the crystal, or 1.15 eV in all. There Bi has moved furthest, by 1.67 Å, and to within 0.1 Å the space group is Pm. In a supercell of 48 atoms that repeats every 10.9 Å, the calculation gave −0.15 eV for the exchange of Bi2–In2 (3.22 Å). The swap is set against the supercell relaxed without it, which lies 1.15 eV under the undistorted crystal. A lone swap's energy in this crystal may be very different, so nothing here counts as a value. A learned potential (PET-OMat) finds the crystal itself ready to distort, as DFT does, so DFT started from the undistorted crystal. Other minima weren't looked for, and one may be lower.", "The remaining notes are on the crystal's structure and ground state.", "Started from a learned potential's guess instead, DFT relaxes the crystal into another form, with space group C2/m and 29.80 Å³ per atom, which is 14 meV per atom lower, and which the energy above the hull doesn't count."]}, "run_times": {"this_property": ["The learned potential PET-OMat, relaxations of a supercell with an antisite pair (48 atoms, 23 defect positions): 69 s on 16 vCPUs (AMD EPYC).", "r²SCAN+rVV10 relaxation in a fixed cell, 24 runs (48 atoms, 16 k-points): from 2.2 min (10 steps) to 6.1 min (15 steps) on 16 vCPUs, summing to 84 min.", "r²SCAN+rVV10 single point, 2 runs: 4 s (12 atoms, 480 k-points) and 8 s (48 atoms, 120 k-points) on one H100 GPU.", "r²SCAN+rVV10 single point (12 atoms, 64 k-points): 23 s on 4 vCPUs (Intel Xeon Platinum 8488C).", "r²SCAN+rVV10 single point, 8 runs (48 atoms, 120 k-points): 3.0 to 6.7 min each on 16 vCPUs, summing to 35 min.", "Together these used 32 vCPU-hours and 12 s of an H100.", "Its runs, timed or not, include those on the perfect crystal."]}}